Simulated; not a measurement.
{"formula": "K3Nb8O21", "space_group": "P6_3/mcm", "property": "electric field gradients and quadrupole couplings", "method": {"name": "r²SCAN", "program": "dft", "known_error": "In our tests on 74 crystals, 83 quadrupole couplings of various elements lay typically 10% from the measured ones, and within 25% four times in five, though small ones can be far off."}, "notes": ["The gradients are for atoms at rest. Vzz is the tensor's principal value of largest size. A coupling is the size of eQVzz/h, for the isotope's tabulated quadrupole moment Q (Stone, IAEA, INDC(NDS)-0833, 2021). A site's number counts its element's sites in the structure's order."], "caution": "Some of these results are doubtful; see the notes after them.", "structure": {"cell": {"a": 9.182, "c": 12.028}, "sites": [["K", "6g", 0.405, 0, 0.25], ["Nb", "4d", "1/3", "2/3", 0], ["Nb", "12k", 0.249, 0, 0.5946], ["O", "6g", 0.7964, 0, 0.25], ["O", "12k", 0.201, 0, 0.0731], ["O", "24l", 0.1676, 0.4811, 0.5955]], "relaxed_in": "r²SCAN", "starting_structure": "a measured one from the Crystallography Open Database"}, "values": {"sites": {"K": {"Vzz_1e21_V_per_m2": 1.14, "asymmetry": 0.91, "isotope": "39K", "quadrupole_coupling_size_MHz": 1.67, "highest_NQR_line_MHz": 0.943}, "Nb1": {"Vzz_1e21_V_per_m2": -1.44, "asymmetry": 0.0, "Vzz_axis": "along c", "isotope": "93Nb", "quadrupole_coupling_size_MHz": 11.1, "highest_NQR_line_MHz": 1.85}, "Nb2": {"Vzz_1e21_V_per_m2": 2.46, "asymmetry": 0.6, "Vzz_axis": "at 45° to its shortest bond (to O)", "isotope": "93Nb", "quadrupole_coupling_size_MHz": 19.0, "highest_NQR_line_MHz": 3.08}, "O1": {"Vzz_1e21_V_per_m2": 2.17, "asymmetry": 0.92, "isotope": "17O", "quadrupole_coupling_size_MHz": 1.34, "highest_NQR_line_MHz": 0.36}, "O2": {"Vzz_1e21_V_per_m2": -2.06, "asymmetry": 0.69, "isotope": "17O", "quadrupole_coupling_size_MHz": 1.28, "highest_NQR_line_MHz": 0.356}, "O3": {"Vzz_1e21_V_per_m2": -1.86, "asymmetry": 0.28, "isotope": "17O", "quadrupole_coupling_size_MHz": 1.15, "highest_NQR_line_MHz": 0.34}}}, "ground_state": {"method": "r²SCAN", "program": "dft", "energy_above_hull_meV_per_atom": 0, "magnetic_order": "none"}, "notes_on_the_results": {"notes": ["At Nb1, a coarser mesh of k-points changes the gradient by 6%.", "By Löwdin's projections, Nb1's d orbitals hold 3.01 electrons, and dxy + dx²−y² − (dxz + dyz)/2 − dz² is −0.03, with z along the axis of Vzz; Nb2's d orbitals hold 3.06 electrons, and dxy + dx²−y² − (dxz + dyz)/2 − dz² is +0.07, with z along the axis of Vzz. These counts move charge from anions to cations, so they compare only between sites with like neighbours, and to about 0.03 electron. A positive imbalance makes Vzz more positive, but uneven p orbitals, which aren't counted, often outweigh it.", "At K, O1, O2 and O3, a coarser mesh of k-points may change the gradient by up to a quarter, or by 0.04 × 10²¹ V/m² where it is small.", "Where the asymmetry is near 1, Vzz's sign and axis say little.", "The remaining notes are on the crystal's structure and ground state.", "The ground state's Fermi level lies about 0.7 eV above a gap of about 2.4 eV, with 2 electrons between them for every 64 atoms."]}, "run_times": {"this_property": ["r²SCAN single point with electric field gradients, 2 runs (64 atoms): 36 s (100 k-points) and 49 s (180 k-points) on 16 vCPUs (Intel Xeon).", "r²SCAN single point (64 atoms, 144 k-points): 37 s on 16 vCPUs (AMD EPYC).", "Together these used 33 vCPU-minutes."]}}